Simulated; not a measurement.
{"formula": "SrHfO3", "space_group": "R-3", "property": "electric field gradients and quadrupole couplings", "method": {"name": "r²SCAN", "program": "dft", "known_error": "In our tests on 74 crystals, 83 quadrupole couplings of various elements lay typically 10% from the measured ones, and within 25% four times in five, though small ones can be far off."}, "notes": ["The gradients are for atoms at rest. Vzz is the tensor's principal value of largest size. A coupling is the size of eQVzz/h, for the isotope's tabulated quadrupole moment Q (Stone, IAEA, INDC(NDS)-0833, 2021).", "Spin–orbit coupling is left out, which can move the gradients at and beside Hf. In our tests it moved some heavy elements' by next to nothing, and Bi's in Bi₂Se₃ by over half.", "The remaining notes are on the crystal's structure and ground state.", "The gap in r²SCAN is typically 20 to 30% too narrow, by our tests."], "caution": "Some of these results are doubtful; see the notes after them.", "structure": {"cell": {"a": 5.648, "c": 16.065}, "sites": [["Sr", "6c", 0, 0, 0.134], ["Hf", "6c", 0, 0, 0.3456], ["O", "18f", 0.0153, 0.4059, 0.9264]], "relaxed_in": "r²SCAN", "starting_structure": "a calculated one from the Open Quantum Materials Database"}, "values": {"sites": {"Sr": {"Vzz_1e21_V_per_m2": 1.0, "asymmetry": 0.0, "isotope": "87Sr", "quadrupole_coupling_size_MHz": 7.41, "highest_NQR_line_MHz": 1.24}, "Hf": {"Vzz_1e21_V_per_m2": 3.71, "asymmetry": 0.0, "isotope": "177Hf", "quadrupole_coupling_size_MHz": 302, "highest_NQR_line_MHz": 64.7}, "O": {"Vzz_1e21_V_per_m2": 0.97, "asymmetry": 0.86, "Vzz_axis": "at 80° to its shortest bond (to Hf)", "isotope": "17O", "quadrupole_coupling_size_MHz": 0.601, "highest_NQR_line_MHz": 0.163}}}, "ground_state": {"method": "r²SCAN", "program": "dft", "energy_above_hull_meV_per_atom": 86, "magnetic_order": "none"}, "notes_on_the_results": {"notes": ["By Löwdin's projections, O's p orbital along the axis of Vzz holds 1.67 electrons, and the two across it 1.67 each on average. These counts move charge from anions to cations, so they compare only between sites with like neighbours, and to about 0.03 electron. In our tests an imbalance of under 0.2 electron followed the gradient poorly.", "Where the asymmetry is near 1, Vzz's sign and axis say little.", "The remaining notes are on the crystal's structure and ground state.", "The crystal lies 86 meV per atom above another structure of this formula, one from the Materials Project in space group Pnma."]}, "run_times": {"this_property": ["r²SCAN single point with electric field gradients (10 atoms, 320 k-points): 17 s on 4 vCPUs (Intel Xeon).", "r²SCAN single point (10 atoms, 320 k-points): 18 s on 4 vCPUs (Intel Xeon).", "Together these used 2.3 vCPU-minutes."]}}